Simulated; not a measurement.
{"formula": "Na2TlYBr6", "space_group": "R3", "property": "band gap", "method": {"name": "HSE06, without phonons or spin–orbit coupling, but for the values that name the coupling", "program": "dft", "known_error": "In our tests on ten halides of Tl or Pb, HSE06 without spin–orbit coupling missed the measured gap by 0.3 eV on average, either way."}, "notes": ["HSE06's band edges were sought on its k-mesh, at points where the ground state's bands lie at or near their edges, and where its own levels pointed to a narrower gap. So a place that symmetry doesn't fix is usually taken from those bands, and is only rough.", "The change that spin–orbit coupling makes to the gap is from HSE06 made self-consistent with it.", "In our tests on five halides of Tl or Pb, HSE06's gap with the coupling was 0.4 to 1.0 eV narrower than the measured one.", "Coordinates of k are in the reciprocal axes of the conventional cell."], "values": {"band_gap_eV": 4.79, "gap_type": "indirect", "valence_top_at": "zone-boundary point k = (0, 0, 1.5)", "conduction_bottom_at": "near k = (0.38, 0.19, 0.58)", "least_direct_gap_eV": 4.89, "least_direct_gap_at": "zone-boundary point k = (0, 0, 1.5)", "band_gap_with_spin_orbit_eV": 4.44, "least_direct_gap_with_spin_orbit_eV": 4.51}, "structure": {"cell": {"a": 7.424, "c": 20.285}, "sites": [["Na", "3a", 0, 0, 0], ["Na", "3a", 0, 0, 0.4826], ["Tl", "3a", 0, 0, 0.1951], ["Y", "3a", 0, 0, 0.6744], ["Br", "9b", 0.0062, 0.3237, 0.7468], ["Br", "9b", 0.0171, 0.6106, 0.2528]], "relaxed_in": "r²SCAN+rVV10", "starting_structure": "a calculated one from the Alexandria database"}, "ground_state": {"method": "r²SCAN+rVV10", "program": "dft", "energy_above_hull_meV_per_atom": 33, "band_gap_eV": 4.18, "band_gap_with_spin_orbit_eV": 3.86, "magnetic_order": "none"}, "run_times": {"this_property": ["HSE06 single point with band energies, 2 runs (10 atoms, 16 k-points): 31 s (bands at 7 k-points) and 31 s (bands at 4 k-points) on 16 vCPUs (Intel Xeon).", "HSE06+SOC single point with band energies (10 atoms, 16 k-points, bands at 4 k-points): 3.4 min on 16 vCPUs (Intel Xeon).", "Together these used 71 vCPU-minutes."]}}